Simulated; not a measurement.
{"formula": "ZrIr4Zn2Sn", "space_group": "P4/mmm", "property": "optical response and colour of a metal", "method": {"name": "r²SCAN", "program": "dft", "known_error": "In our tests on 21 metals, its reflectance near 633 nm missed the measured one by 4 percentage points in the median, but by 19 to 28 in copper, TiN and AuAl₂, and in an earlier test by 38 in VN."}, "notes": ["The spectrum is that of independent particles, without local fields or spin–orbit coupling. The free electrons' damping isn't calculated, but taken as 0.1 eV. The transitions between bands are smeared by 0.1 eV, and their lifetimes, which would smooth peaks and dips, are left out.", "A reflectance is a flat surface's at normal incidence, and the colour is that of its mirror reflection in daylight. They and ε are means over polarisations. The film is free-standing and has that mean ε, and the sunlight is AM1.5G. The sphere is far smaller than the wavelength, and a value for a range is a mean over photon energy.", "The lowest plasmon is taken as the first energy at which ε₁ rises through zero with an ε₂ under 2, or under 5 if that zero is sharp. The strongest peak of energy loss can lie far higher. Over 8 eV ε₁ often grazes zero, so the plasmon can be many eV wide, and another zero could have counted. Its energy hasn't been tested against measurement."], "values": {"unscreened_plasma_energy_of_free_electrons_eV": 4.16, "least_unscreened_plasma_energy_over_polarisations_eV": 3.66, "polarisation_of_plasmon_and_onset": "along c", "lowest_plasmon_eV": 18.79, "interband_onset_eV": null, "reflectance_percent": {"450 nm": 53, "550 nm": 50, "633 nm": 52, "650 nm": 52}, "permittivity_at_633_nm": {"ε1": 4.3, "ε2": 21}, "interband_ε2": {"0.5 eV": 42, "0.75 eV": 46, "1 eV": 41, "1.25 eV": 25, "1.5 eV": 22, "2 eV": 20, "3 eV": 18, "5 eV": 11}, "colour_CIELAB": {"L*": 76, "a*": 2, "b*": -1, "C*": 2}, "sunlight_absorbed_by_an_opaque_piece_percent": 44, "daylight_through_a_10_nm_film_percent": 24, "width_of_hyperbolic_range_eV": 0.0, "absorption_of_a_small_sphere_in_water_um2_per_um3": {"400 to 700 nm": 12, "700 to 1350 nm": 4.8}, "mean_interband_ε2_from_800_to_2500_nm": 36}, "structure": {"cell": {"a": 4.241, "c": 6.864}, "sites": [["Zr", "1a", 0, 0, 0], ["Ir", "4i", 0, 0.5, 0.2558], ["Zn", "1b", 0, 0, 0.5], ["Zn", "1c", 0.5, 0.5, 0], ["Sn", "1d", 0.5, 0.5, 0.5]], "relaxed_in": "r²SCAN", "starting_structure": "a calculated one from the Open Quantum Materials Database"}, "ground_state": {"method": "r²SCAN", "program": "dft", "energy_above_hull_meV_per_atom": 61, "magnetic_order": "none"}, "notes_on_the_results": {"notes": ["The free electrons' plasma energy is 4.16 eV (3.7 across c and 5.0 along c). The plasmon is given for light polarised along c, where the crystal conducts best. That polarisation's ε₁ first rises through zero at 0.73 eV, but with an ε₂ of 64 that is too damped to count as a plasmon. The lowest zero that is sharp, or has little loss, is the plasmon at 18.79 eV.", "Up to 8 eV, the mean ε₂ of the transitions between bands has a local peak of 48 at 0.7 eV. For light polarised along c, the ε₂ of the transitions between bands is already over 1 at 0.3 eV, the lowest energy that is looked at, so no onset is given. A clear window, in which it stays under 1 just above the plasmon, is looked for only where the plasmon lies under 5 eV.", "At 633 nm, by axis, ε is 8.2 + 20i across c and −3.6 + 22i along c. Depending on the polarisation, it reflects 49% across c and 59% along c, a contrast of 10 points.", "The absorption of a small sphere of it in water has no strong, clear peak between 0.5 and 5 eV, but rises to 40 μm² per μm³ by 5 eV. The sphere's plasmon needs ε₁ near −3.5 and a small ε₂.", "From 1.06 eV to 3.27 eV, ε₁ is negative for one polarisation and positive for another, and that is the widest of several such stretches. But to count as hyperbolic it has to be larger in size than ε₂ in both, and no such range is 0.05 eV wide. Within that stretch it comes nearest at 1.44 eV, where ε is 11 + 19i across c and −14 + 31i along c."]}, "run_times": {"this_property": ["r²SCAN single point with independent-particle optics (8 atoms, 500 k-points, 124 bands, k·p interpolation between the k-points): 67 s on 4 vCPUs (AMD EPYC)."]}}